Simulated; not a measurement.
{"step": "HCOOH* → CHOH* + O*", "face": "Rh(111)", "about": "Part of a network of reactions for the thermal atomic layer deposition of Rh on itself. The slab was cut from the crystal at rev-vdW-DF2's lattice (a = 3.811 Å), and is 6.6 Å thick, with its lowest 50% of atoms held. In rev-vdW-DF2's tests of this slab with Cl, CO and an adatom, a finer k-mesh than the energies' moved an energy of adsorption by up to 0.01 eV (0.6%), a wider cell (where the site was the same) by 0.04 eV (2.1%), and more held layers by 0.06 eV (3.0%), where the percentages are of those energies' mean size. The clean slab has no moment in rev-vdW-DF2, but r²SCAN+rVV10 has a magnetic state that is 3 meV an atom lower, which isn't used.", "method": "Plane-wave PAW DFT in our DFT code. rev-vdW-DF2 made the structures and vibrations, from starts that learned potentials proposed, and r²SCAN+rVV10, optB88-vdW and RPBE are single points on those structures. optB88-vdW is close kin to rev-vdW-DF2, so their agreement shows little, and RPBE has no dispersion, so it binds large fragments too weakly. A star marks what is adsorbed. Each fragment is alone in its cell on a clean face, where a film that grows is crowded and rough. Energies are electronic, with no zero-point energy unless they say so. The slab is Rh64, with its lowest 32 atoms held, in a cell of 1.01 nm² by 22.5 Å, with a dipole correction. Its k-mesh is 2×2 shifted for structures and 3×3 shifted for energies, which are extrapolated from a Gaussian smearing of 0.2 eV. Each energy had a search for lower electronic states. rev-vdW-DF2's also tested for a magnet, and the other methods have spin only where it found one. Wavenumbers are with the slab held still, so by the reduced mass the stretch of a bond to one of its atoms is too low, by up to about half where that atom is much the lighter. Reactants and products are each at their lowest found, and apart, from runs that aren't among those timed here. Free molecules and solids were relaxed in rev-vdW-DF2 too, in cells and meshes of their own, and each method has one cutoff for them and the slab. Atoms count as bonded within 1.22 times the sum of their covalent radii plus 0.1 Å, and hollows of different stacking aren't told apart.", "search": "The learned potential PET-MAD began 18 scans and 40 guesses with the bonds half made, and refined the lowest, which it also tried at 24 other places. Another learned potential climbed from 32 copies of the lowest tops. DFT tried 2 of the lowest paths, and a lower one may exist. Moves between sites and conformers are taken to be faster than the step. One calculator jumped between all these structures, which is the likely cause of any warning on its trajectory's energy.", "known_errors": ["Against 15 barriers of small molecules on Ru, Rh, Ir and NiAl, derived from measurements (three are those of functionals that match molecular beams, one of them RPBE), the mean absolute error was 0.41 eV (46% of the mean size) in rev-vdW-DF2, 0.50 (55%) in r²SCAN+rVV10, 0.35 (39%) in optB88-vdW and 0.16 (18%) in RPBE. On average rev-vdW-DF2 put the 7 from the gas 0.56 eV (77%) too low, the 5 splittings on the surface 0.29 eV (31%) too low and the 3 recombinations 0.28 eV (22%) too high. In rev-vdW-DF2, 29 differences between them of over 0.2 eV (0.87 on average) were 58% off, and 86% had the right sign. So rev-vdW-DF2 missed our pass mark (0.2 eV and 25%, with differences under 50% off and 85% right in sign). RPBE met it. Trends between faces are barely tested. No measured case had a halogen, a precursor or a large ligand, or was on Mo or a silicide.", "A random 162 steps were searched again on PET-MAD alone, about three times as hard and from another seed. In rev-vdW-DF2 its top was over 0.1 eV lower (about 14% of a typical barrier) in 24, and that much higher in 11. Only 10 of the lower ones were converged saddles that lead to the products, and those were at most 0.5 eV lower.", "As a test of the program alone, VASP made r²SCAN+rVV10 single points on the same structures for 1099 steps of smaller fragments without spin. Its barriers differed from our DFT code's by a mean 0.004 eV (0.6% of their mean size), and by at most 0.03."], "outcome": "The top is a saddle that was converged on DFT's forces, with a negative curvature along its mode. DFT relaxations from its two sides gave the structures before and after it. Those could stop at 0.05 eV/Å, so either may be a shelf and no true minimum.", "top_above_the_reactants_eV": {"rev-vdW-DF2": 1.03, "r²SCAN+rVV10": 1.04, "optB88-vdW": 1.04, "RPBE": 1.3, "range": "0.27 eV, 24% of their mean size (0.01 eV without RPBE)"}, "top_above_the_free_molecule_eV": {"rev-vdW-DF2": 0.29, "r²SCAN+rVV10": 0.11, "optB88-vdW": 0.27, "RPBE": 1.21, "range": "1.10 eV, 234% of their mean size (0.18 eV without RPBE)", "signs": "agree"}, "reaction_energy_eV": {"rev-vdW-DF2": 0.19, "r²SCAN+rVV10": 0.12, "optB88-vdW": 0.23, "RPBE": 0.47, "range": "0.35 eV, 139% of their mean size (0.11 eV without RPBE)", "signs": "agree"}, "rates": {"about": "By transition-state theory, at kT/h over the highest in free energy of the top and the two sides, with no tunnelling, diffusion or count of equivalent paths. Where two fragments meet, a constant is per site, and is to be multiplied by both coverages. The adsorbate's atoms vibrate harmonically on a rigid slab, with imaginary modes and those under 50 cm⁻¹ raised to that, which understates the entropy of what is loosely bound.", "°C": [200, 300, 400], "forward": {"rev-vdW-DF2_zero_point_change_to_the_top_eV": -0.04, "rev-vdW-DF2_prefactor_over_the_top_at_300_°C_per_s": "7.6e+11", "log10_rate_constant_per_s": {"rev-vdW-DF2": [1.3, 3.2, 4.5], "r²SCAN+rVV10": [1.2, 3.1, 4.4], "optB88-vdW": [1.2, 3.1, 4.4], "RPBE": [-1.5, 0.9, 2.5], "range": [2.8, 2.3, 2.0], "range_without_RPBE": [0.1, 0.1, 0.1]}}, "backward": {"rev-vdW-DF2_zero_point_change_to_the_top_eV": 0.02, "rev-vdW-DF2_prefactor_over_the_top_at_300_°C_per_s": "5.0e+12", "log10_rate_constant_per_s": {"rev-vdW-DF2": [3.6, 5.2, 6.3], "r²SCAN+rVV10": [2.7, 4.5, 5.7], "optB88-vdW": [3.9, 5.4, 6.5], "RPBE": [3.8, 5.3, 6.4], "range": [1.2, 0.9, 0.8], "range_without_RPBE": [1.2, 0.9, 0.8]}}, "from_the_gas": {"about": "Of an ideal gas that is trapped at every collision, and then either leaves or takes this step, on 15 sites a nm².", "collisions_per_site_and_s_at_10_Pa": [12000.0, 11000.0, 10000.0], "log10_chance_per_collision": {"rev-vdW-DF2": [-7.6, -7.0, -6.5], "r²SCAN+rVV10": [-5.7, -5.4, -5.2], "optB88-vdW": [-7.4, -6.8, -6.4], "RPBE": [-17.4, -15.1, -13.4], "range": [11.7, 9.7, 8.2], "range_without_RPBE": [1.9, 1.6, 1.3]}}}, "in_rev-vdW-DF2": {"apart": {"HCOOH*": "O to 1 Rh", "CHOH*": "C to 2 Rh", "O*": "O to 3 Rh"}, "along_the_path": {"before": {"eV_against_the_top_on_the_structures_mesh": -0.67, "parting_O1–C2_Å": 1.37, "bonded": "O to 2 Rh; C to 1 Rh"}, "top": {"eV_against_the_top_on_the_structures_mesh": 0.0, "parting_O1–C2_Å": 2.0, "bonded": "O to 2 Rh; C to 1 Rh"}, "after": {"eV_against_the_top_on_the_structures_mesh": -0.79, "parting_O1–C2_Å": 3.24, "bonded": "O to 3 Rh; C to 1 Rh"}}, "at_the_top": {"bonds_to_the_slab_Å": {"O1–Rh(s)": [1.99, 2.0], "C2–Rh(s)": [1.96]}, "own_bonds_Å": {"C2–H3": 1.1, "C2–O4": 1.32, "O4–H5": 0.99}, "bader_charge_e": -0.52, "bader_charges_e": {"O1": -0.73, "C2": 0.65, "H3": 0.09, "O4": -1.08, "H5": 0.55}, "work_function_eV": {"clean": 5.43, "with_it": 5.37}, "d_band_centre_of_the_bonded_atoms_when_clean_eV": -1.77, "largest_move_of_a_slab_atom_Å": 0.15, "wavenumbers_cm-1": "376i 89 118 241 286 372 470 519 579 940 1143 1240 1341 3014 3280", "structure_Å": "O1 0.00 0.00 1.53; C2 0.00 1.94 2.04; H3 -0.94 1.79 2.59; O4 1.01 2.09 2.87; H5 1.83 2.30 2.35; Rh(s) -1.34 0.10 0.06; Rh(s) 1.36 0.10 0.07; Rh(s) 0.01 2.48 0.15"}}, "notes": ["No barrier was sought between the gas and its adsorbed state."], "run_times": ["a search for a fragment's poses with the learned potential PET-MAD (69 atoms): 564 s on 16 vCPUs (AMD EPYC).", "a search for a step's saddles with the learned potential PET-MAD (69 atoms): 358 s on 16 vCPUs (AMD EPYC).", "rev-vdW-DF2 search for a saddle and its ends in our DFT code, with the learned potential PET-MAD choosing the steps (69 atoms): 460 s on 16 vCPUs (AMD EPYC).", "rev-vdW-DF2 relaxation of a slab in our DFT code (64 atoms): 27 s on 16 vCPUs (AMD EPYC).", "rev-vdW-DF2 single point on a slab in our DFT code, with a search for lower electronic states, 3 runs (64 to 69 atoms): 21 to 345 s each on 16 vCPUs (AMD EPYC).", "r²SCAN+rVV10 single point on a slab in our DFT code, with a search for lower electronic states, 2 runs (64 to 69 atoms): 103 to 191 s each on 16 vCPUs (AMD EPYC).", "optB88-vdW single point on a slab in our DFT code, with a search for lower electronic states, 2 runs (64 to 69 atoms): 43 to 66 s each on 16 vCPUs (AMD EPYC).", "RPBE single point on a slab in our DFT code, with a search for lower electronic states, 2 runs (64 to 69 atoms): 26 to 61 s each on 16 vCPUs (AMD EPYC).", "searches for saddles and their ends with a learned potential, and not DFT (69 atoms): 11 s on one shared H100.", "rev-vdW-DF2 force constants of an adsorbate by finite differences in our DFT code (69 atoms): 484 s on 16 vCPUs (AMD EPYC)."]}